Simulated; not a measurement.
{"formula": "C3H4N2O2", "space_group": "C2/c", "property": "Bader charges", "method": {"name": "r²SCAN+rVV10, with Bader's analysis of the density", "program": "our DFT code", "known_error": "In our tests on over 100 crystals, our DFT code's and VASP's mean charges of an element differed by 0.01 e in the median, and by about 0.3 e at most, in perchlorates, where our DFT code's match a calculation with all the electrons."}, "notes": ["Sites are numbered by element in the order of the structure's list, and are given only where an element's atoms differ by 0.05 e or more.", "A Bader charge is not an oxidation state: in a salt it's usually smaller, and in an alloy it also counts how the atoms share the space.", "Our own script averages the atoms' charges, and gives any maximum of the density on a bond between two like atoms of a non-metal or metalloid to those atoms.", "The remaining notes are on the crystal's structure and ground state.", "In a crystal of molecules, the gap in r²SCAN+rVV10 was typically 35 to 45% narrower than by G₀W₀ in our tests."], "values": {"mean_charges_e": {"C": 1.29, "H": 0.32, "O": -1.26, "N": -1.33}, "charges_of_unlike_sites_e": {"C1": 1.53, "C2": 1.99, "C3": 0.36, "H1": 0.53, "H2": 0.53, "H3": 0.12, "H4": 0.1}, "mean_basin_volumes_Å3": {"C": 5.5, "H": 3.9, "O": 16.9, "N": 13.4}}, "structure": {"cell": {"a": 8.901, "b": 12.03, "c": 7.079, "beta": 101.85}, "sites": [["C", "8f", 0.1345, 0.1218, 0.1356], ["C", "8f", 0.2003, 0.4976, 0.675], ["C", "8f", 0.238, 0.3106, 0.7435], ["H", "8f", 0.0414, 0.3841, 0.5393], ["H", "8f", 0.0989, 0.0527, 0.6237], ["H", "8f", 0.1741, 0.2658, 0.836], ["H", "8f", 0.2133, 0.2507, 0.3407], ["O", "8f", 0.025, 0.1562, 0.0151], ["O", "8f", 0.1467, 0.4126, 0.1124], ["N", "8f", 0.1468, 0.3949, 0.6274], ["N", "8f", 0.1627, 0.0138, 0.1875]], "relaxed_in": "r²SCAN+rVV10", "starting_structure": "a measured one from the Crystallography Open Database"}, "ground_state": {"method": "r²SCAN+rVV10", "program": "our DFT code", "energy_above_hull_meV_per_atom": 94, "magnetic_order": "none"}, "notes_on_the_results": {"notes": ["The remaining notes are on the crystal's structure and ground state.", "Its volume ends 7% smaller than in the measured structure from which it began. The calculation leaves out thermal and zero-point expansion."]}, "run_times": {"this_property": ["Our DFT code, r²SCAN+rVV10 single point with Bader charges (44 atoms, 120 k-points): 24 s on 16 vCPUs (AMD EPYC)."]}}